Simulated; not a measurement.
{"material": "amorphous Al₇₅Y₂₅ oxide", "nominal_atomic_percent": {"Al": 30.0, "O": 60.0, "Y": 10.0}, "how_its_cells_were_made": "The learned potential PET-MAD-S 1.6 cooled 6 melts of about 100 atoms (starting temperature 3300 to 3900 K) at 72 to 85 K/ps, with its pressure corrected to DFT's, to 45% of their starting temperature, and then to 300 K in a few ps. VASP, in r²SCAN+rVV10 without spin, then relaxed each glass's atoms and volume at 0 K. Springs kept the hot anions from pairing. So fast a quench leaves more disorder than a real glass has, and the composition may really crystallise or unmix.", "cells": 6, "density": {"method": "The volume that VASP's r²SCAN+rVV10 gave after the learned potential's quench.", "known_error": "It was 4% from the measured density (root mean square) in 45 oxide glasses and dense films.", "g_per_cm3": 3.82}, "thermal_conductivity": {"method": "Calculated by the harmonic theory of Allen and Feldman, in r²SCAN+rVV10 without spin, by our plane-wave PAW DFT code. That relaxed each cell's atoms again at its volume, to 0.003 eV/Å, and found its force constants by perturbation theory, at 500 eV and Γ. They were interpolated to 4×4×4 wavevectors, with the long-ranged forces of the Born charges. A mode's diffusivity sums its couplings to the others by the heat flux, and we gave that sum's delta function a Gaussian's standard deviation of 1.4 meV, which is four spacings of the lower half of the modes. The modes have Bose–Einstein statistics, and the structure is frozen at every temperature. Anharmonicity, the long free paths of sound waves, any electrons' heat and a film's interfaces are left out.", "known_error": "It usually reads low, and it failed its check on films. For about 55 bulk oxide glasses at room temperature, it gave a median 0.8 of the measured value, and 0.65 to 1.1 for eight in ten. About a quarter of those were measured as diffusivities, which we multiplied by our own heat capacities. For 19 oxide and nitride films the median was 0.8 too, but that range was 0.5 to 1.6, and it predicted the changes between one laboratory's films no better than assuming none. In–Zn and In–Ga–Zn oxides read 0.45 to 0.75, and no oxide of Hf or Zr could be checked. Other temperatures are nearly unchecked, and the cold values can be much lower still, as Si₃N₄'s was at 100 K.", "numerical_tests": "In tests on three to fourteen oxide cells each, other k-points, a higher cutoff or HSE06 moved the value at 300 K by under 2%. Twice the atoms moved Al₂O₃'s by 2%, and SiO₂'s by −1 ± 8%. VASP's force constants, with our own sum, agreed within 3% in two cells.", "at_300_k_w_per_m_k": 1.18, "its_standard_error_over_the_cells": 0.01, "by_cell_at_300_k_w_per_m_k": {"1": 1.16, "2": 1.17, "3": 1.15, "4": 1.19, "5": 1.23, "6": 1.17}, "thermal_diffusivity_at_300_k_mm2_per_s": 0.481, "by_temperature_w_per_m_k": {"100 K": 0.486, "150 K": 0.738, "200 K": 0.93, "250 K": 1.07, "300 K": 1.18, "400 K": 1.31, "500 K": 1.39, "600 K": 1.43}}, "minimum_thermal_conductivity": {"method": "Cahill and Pohl's formula, for comparison, with the speeds of sound from Voigt's averages of VASP's r²SCAN+rVV10 elastic constants. For those a learned potential proposed how the ions follow a strain.", "known_error": "For about 75 oxides and nitrides, the value at 300 K was a median 1.0 times the measured one, and 0.7 to 1.6 for eight in ten. Such cells' Young's moduli average about a fifth under the measured ones, so the speeds are probably a tenth low.", "longitudinal_and_transverse_speeds_km_per_s": [6.83, 3.71], "at_300_k_w_per_m_k": 1.3, "at_high_temperature_w_per_m_k": 1.6}, "thermodynamics": {"method": "Our harmonic sums over the same r²SCAN+rVV10 modes of our DFT code, at constant volume.", "known_error": "They weren't checked against measurements. They leave out anharmonicity, expansion, the glass transition and the configurational entropy.", "heat_capacity_j_per_g_k": {"100 K": 0.208, "150 K": 0.349, "200 K": 0.468, "250 K": 0.564, "300 K": 0.639, "400 K": 0.739, "500 K": 0.799, "600 K": 0.837}, "vibrational_entropy_at_300_k_j_per_k_and_mole_of_atoms": 15.2, "zero_point_energy_mev_per_atom": 83.3}, "vibrations": {"method": "Our sums over the same harmonic r²SCAN+rVV10 modes and Allen–Feldman diffusivities of our DFT code, with the cells pooled. A participation ratio is 1 where all atoms share a mode's energy equally.", "known_error": "They weren't checked against measurements. In four cells of various glasses, VASP's wavenumbers agreed within about 5 cm⁻¹ (root mean square). So small a cell describes the lowest band poorly, and overstates a localised mode's participation ratio.", "columns": ["per cent of the modes", "their mean diffusivity in mm²/s", "per cent of the conductivity at 300 K", "their mean participation ratio at Γ", "per cent of the infrared intensity at Γ, by the Born charges of every cell"], "by_wavenumber_per_cm": {"0 to 100": [3.9, 0.946, 11.1, 0.19, 0.8], "100 to 200": [13.4, 0.597, 23.4, 0.32, 4.2], "200 to 300": [15.2, 0.51, 21.0, 0.48, 7.7], "300 to 400": [14.8, 0.468, 16.8, 0.48, 11.7], "400 to 500": [13.1, 0.435, 12.0, 0.44, 14.4], "500 to 600": [10.7, 0.353, 6.7, 0.38, 14.5], "600 to 700": [10.2, 0.299, 4.4, 0.32, 18.9], "700 to 800": [9.3, 0.256, 2.7, 0.26, 15.3], "800 to 900": [6.9, 0.25, 1.6, 0.2, 9.1], "900 to 1000": [2.4, 0.167, 0.3, 0.07, 3.2], "1000 to 1100": [0.1, 0.024, 0.0, 0.02, 0.1]}}, "dielectric_response": {"method": "Perturbation theory in r²SCAN+rVV10 by our DFT code, on a shifted 2×2×2 mesh, with the ions' part from the harmonic modes at Γ. One soft mode can dominate that part in a cell, so these are medians over every cell.", "known_error": "These weren't themselves checked against measurements. In 356 oxide cells both constants were a median 2% above those of a method in VASP, whose static constant erred by about 25% against measured oxides. That one was 1.6 to 1.8 times too high for five of nine films with much La or Zr, and only 0.4 to 0.6 of the four highest measured constants, those of Nb₂O₅, SrTa₂O₆, LaLuO₃ and a bismuth borate.", "electronic_dielectric_constant": 3.14, "static_dielectric_constant": 11.7, "mean_born_charges_e": {"Al": 2.76, "O": -1.98, "Y": 3.63}}, "run_times": ["r²SCAN+rVV10 relaxation, perturbation theory with a field and Allen–Feldman sums in our DFT code, 6 runs (100 atoms): 340 to 420 s each on 16 vCPUs (AMD EPYC)."]}